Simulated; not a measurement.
{"formula": "SrZn(SeO3)2", "space_group": "P2_1/c", "property": "large polarons", "method": {"name": "r²SCAN, by Fröhlich's model and Feynman's solution of it, from the band masses, the Born charges and the vibrations at Γ", "program": "dft", "known_error": "In our tests on six simple semiconductors and halides, the electrons' coupling lay within 20% of the value that follows from measurements in five (listed by Devreese, arXiv:cond-mat/0004497) and was half of it in CuCl (whose measured phonon we took from memory), and holes, edges of d or f bands and compounds of Pb, Bi or Po weren't tested."}, "notes": ["Spin–orbit coupling is left out. Where an edge is made of the levels of Se, other than s levels, it can change that carrier's mass severalfold, and the other values change with the mass.", "Masses are in electron masses, at the polar phonons' energy from each band edge, and α is the Fröhlich coupling. The model leaves out short-range forces, which can trap a carrier whatever its α.", "Here k is in the reciprocal vectors of the cell that is given.", "The remaining notes are on the crystal's structure and ground state.", "The gap in r²SCAN is typically 20 to 30% too narrow, by our tests."], "caution": "Some of these results are doubtful; see the notes after them.", "structure": {"cell": {"a": 4.511, "b": 14.936, "c": 10.025, "beta": 111.47}, "sites": [["Sr", "4e", 0.215, 0.1172, 0.4562], ["Zn", "4e", 0.0065, 0.1495, 0.7716], ["Se", "4e", 0.1295, 0.6949, 0.4394], ["Se", "4e", 0.4718, 0.504, 0.7221], ["O", "4e", 0.0828, 0.2113, 0.9506], ["O", "4e", 0.1006, 0.5186, 0.727], ["O", "4e", 0.1589, 0.1839, 0.2211], ["O", "4e", 0.2246, 0.6938, 0.9263], ["O", "4e", 0.3326, 0.5363, 0.1099], ["O", "4e", 0.4192, 0.115, 0.752]], "relaxed_in": "r²SCAN", "starting_structure": "a measured one from the Crystallography Open Database"}, "values": {"electron_frohlich_coupling": null, "electron_polaron_binding_meV": null, "electron_polaron_mass_m_e": null, "hole_frohlich_coupling": null, "hole_polaron_binding_meV": null, "hole_polaron_mass_m_e": null, "mean_longitudinal_polar_phonon_meV": 44}, "ground_state": {"method": "r²SCAN", "program": "dft", "energy_above_hull_meV_per_atom": 0, "magnetic_order": "none"}, "notes_on_the_results": {"notes": ["ε∞ is 3.05 and ε₀ is 7.31, and 1/ε∞ − 1/ε₀, as a mean over directions, is 0.191. The longitudinal polar modes that screen most lie between 20 and 99 meV. One mean stands for them only roughly.", "Electrons, at a point near k = (0.14, 0, 0.36): their bands are flat in some direction, so they have no mass, and the model doesn't apply.", "Holes, at Γ: the conductivity mass is 4.5, and α uses ⟨√m⟩² = 5.7. Summed over the polar modes, α is 8.51, and with a mean phonon of 44 meV the length √(ħ/2mω) is 3.9 Å. The polaron is bound by 469 meV, and its mass is 400. With the band's anisotropy, the coupling is taken to add to the polaron's mass as α = 9.57 would in a round band. By direction and band, the masses run from about 3.2 to 18 or more, so one mass stands for them only roughly. The polaron's binding and mass are unsure, since so strongly coupled a carrier may well trap itself and hop, which a large polaron's model doesn't describe. None of these numbers for the holes counts as a value, since in r²SCAN another valley at a point near k = (0.32, 0, 0.09), or a flat stretch of the band, lies within 0.05 eV of their edge, and the model leaves that out."]}, "run_times": {"this_property": ["r²SCAN DFPT Γ-point phonons, permittivity and Born charges with their ground state (40 atoms, 16 k-points, further k-points of its own for the field's response): 3.3 min on 16 vCPUs (AMD EPYC).", "r²SCAN single point with band energies, 7 runs (40 atoms, 16 k-points): from 16 s (bands at 5 k-points) to 64 s (bands at 105 k-points) on 16 vCPUs (AMD EPYC), summing to 3.7 min.", "r²SCAN single point with band energies (40 atoms, 16 k-points, bands at 1 k-point): 31 s on 4 vCPUs (AMD EPYC).", "Together these used 1.9 vCPU-hours."]}}